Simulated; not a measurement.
{"fragment": "CH2CCCH", "formula": "C4H3", "face": "Rh(211)", "about": "Part of a network of reactions for the thermal atomic layer deposition of Rh on itself. The slab was cut from the crystal at rev-vdW-DF2's lattice (a = 3.811 Å), and is 8.4 Å thick, with its lowest 50% of atoms held. It has (111) terraces three atoms wide, between (100) steps. In rev-vdW-DF2's tests of this slab with Cl, CO and an adatom, a finer k-mesh than the energies' moved an energy of adsorption by up to 0.02 eV (1.3%), a wider cell (where the site was the same) by 0.006 eV (0.4%), and more held layers by 0.03 eV (1.7%), where the percentages are of those energies' mean size. The clean slab has no moment in rev-vdW-DF2, but r²SCAN+rVV10 has a magnetic state that is 2 meV an atom lower, which isn't used.", "method": "Plane-wave PAW DFT. rev-vdW-DF2 made the structures and vibrations, from starts that learned potentials proposed, and r²SCAN+rVV10, optB88-vdW and RPBE are single points on those structures. optB88-vdW is close kin to rev-vdW-DF2, so their agreement shows little, and RPBE has no dispersion, so it binds large fragments too weakly. A star marks what is adsorbed. Each fragment is alone in its cell on a clean face, where a film that grows is crowded and rough. Energies are electronic, with no zero-point energy unless they say so. The slab is Rh72, with its lowest 36 atoms held, in a cell of 1.07 nm² by 25 Å, with a dipole correction. Its k-mesh is 2×2 shifted for structures and 3×3 for energies, which are extrapolated from a Gaussian smearing of 0.2 eV. Each energy had a search for lower electronic states. rev-vdW-DF2's also tested for a magnet, and the other methods have spin only where it found one. Free molecules and solids were relaxed in rev-vdW-DF2 too, in cells and meshes of their own, and each method has one cutoff for them and the slab. Atoms count as bonded within 1.22 times the sum of their covalent radii plus 0.1 Å, and hollows of different stacking aren't told apart. Wavenumbers are with the slab held still, so by the reduced mass the stretch of a bond to one of its atoms is too low, by up to about half where that atom is much the lighter.", "search": "The learned potential PET-MAD relaxed 112 starts, which were made by docking it at random sites. It then tried 64 changes to the lowest. Another learned potential relaxed 144 more starts. DFT relaxed 5 of the proposed structures.", "known_errors": ["Against 9 binding energies of H, O and small molecules on Ru, Rh and Ir, derived from measurements, the mean absolute error was 0.33 eV (29% of the mean size) in rev-vdW-DF2, 0.49 (43%) in r²SCAN+rVV10, 0.33 (29%) in optB88-vdW and 0.29 (25%) in RPBE. In rev-vdW-DF2, all of them were too strong. RPBE's error is mostly that of NH₃ and two alkanes, which it binds too weakly or not at all. In rev-vdW-DF2, 7 differences between them of over 0.2 eV (0.61 on average) were 25% off, and 100% had the right sign. So rev-vdW-DF2 missed our pass mark (0.2 eV and 25%, with differences under 50% off and 85% right in sign). Trends between faces are barely tested. No measured case had a halogen, a precursor or a large ligand, or was on Mo or a compound.", "A random 75 early fragments were searched again, about three times as hard and from another seed. In rev-vdW-DF2 that found a state over 0.1 eV lower (3% of a mean formation energy) in 6 of them, by at most 0.8 eV. The larger ones among them had had about 50 to 65 starts on PET-MAD, where later ones have 112."], "first_starts_that_became_something_else_on_PET-MAD": {"CHCCH2C*": 1}, "formation_energy_eV": {"reaction": "4 CH4(g) → CH2CCCH* + 6.5 H2(g)", "rev-vdW-DF2": 3.6, "r²SCAN+rVV10": 3.89, "optB88-vdW": 3.76, "RPBE": 5.23, "range": "1.63 eV, 40% of their mean size (0.29 eV without RPBE)", "signs": "agree"}, "in_rev-vdW-DF2": {"bonded": "C to 2 Rh (×2); C to 3 Rh; C to 1 Rh", "bonds_to_the_slab_Å": {"C1–Rh(s)": [2.01, 2.06], "C3–Rh(s)": [2.1, 2.16], "C4–Rh(s)": [1.96, 2.36, 2.44], "C5–Rh(s)": [2.15]}, "own_bonds_Å": {"C1–H2": 1.1, "C1–C3": 1.42, "C3–C4": 1.41, "C4–C5": 1.43, "C5–H6": 1.1, "C5–H7": 1.1}, "bader_charge_e": -0.52, "bader_charges_e": {"C1": -0.22, "H2": 0.07, "C3": -0.19, "C4": -0.18, "C5": -0.08, "H6": 0.04, "H7": 0.04}, "work_function_eV": {"clean": 5.15, "with_it": 4.79}, "d_band_centre_of_the_bonded_atoms_when_clean_eV": -1.78, "largest_move_of_a_slab_atom_Å": 0.18, "wavenumbers_cm-1": "153 202 283 329 369 387 442 529 630 640 703 834 889 1000 1024 1134 1364 1406 2962 2977 3041", "poses_and_their_eV_above_it_on_the_structures_mesh": [["C to 2 Rh (×2); C to 3 Rh; C to 1 Rh", 0.0], ["C to 2 Rh (×3); C to 1 Rh", 0.01], ["C to 3 Rh; C to 2 Rh (×2); C to 1 Rh", 0.21], ["C to 2 Rh (×2); C to 3 Rh; C to 1 Rh", 0.25]], "structure_Å": "C1 0.00 0.00 1.11; H2 0.01 -0.01 2.21; C3 0.59 1.06 0.37; C4 0.81 2.43 0.62; C5 0.10 3.46 1.34; H6 0.70 4.10 1.99; H7 -0.89 3.21 1.72; Rh(s) -1.77 0.03 0.06; Rh(s) 0.34 -1.68 0.06; Rh(s) 1.78 0.16 -1.20; Rh(s) -0.32 1.83 -1.37; Rh(s) 0.04 4.41 -0.59; Rh(s) 2.27 2.75 -0.64"}, "run_times": ["a search for a fragment's poses with the learned potential PET-MAD (79 atoms): 886 s on 16 vCPUs (Intel Xeon).", "relaxations with a learned potential, and not DFT (79 atoms): 22 s on one shared H100.", "rev-vdW-DF2 relaxation of a slab, 6 runs (72 to 79 atoms): 34 to 218 s each on 16 vCPUs (AMD EPYC, Intel Xeon).", "rev-vdW-DF2 single point on a slab, with a search for lower electronic states, 4 runs (72 to 79 atoms): 25 to 745 s each on 16 vCPUs (AMD EPYC, Intel Xeon).", "r²SCAN+rVV10 single point on a slab, with a search for lower electronic states, 2 runs (72 to 79 atoms): 122 to 361 s each on 16 vCPUs (AMD EPYC, Intel Xeon).", "optB88-vdW single point on a slab, with a search for lower electronic states, 2 runs (72 to 79 atoms): 38 to 108 s each on 16 vCPUs (AMD EPYC, Intel Xeon).", "RPBE single point on a slab, with a search for lower electronic states, 2 runs (72 to 79 atoms): 29 to 118 s each on 16 vCPUs (AMD EPYC, Intel Xeon).", "rev-vdW-DF2 force constants of an adsorbate by finite differences in the DFT code, 2 runs (79 atoms): 492 to 1,461 s each on 16 vCPUs (AMD EPYC, Intel Xeon)."]}